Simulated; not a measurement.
{"formula": "NaGaHfBr6", "space_group": "P-31c", "property": "band gap", "method": {"name": "HSE06, without phonons or spin–orbit coupling, but for the values that name the coupling", "program": "dft", "known_error": "In our tests on 31 oxides and halides of Zn, Cd, Ga, In, Ge, Sn or Sb, HSE06's gap was nearly always narrower than the measured one, by 0.55 eV on average."}, "notes": ["The change that spin–orbit coupling makes to the gap is from HSE06 made self-consistent with it."], "values": {"band_gap_eV": 2.86, "gap_type": "indirect", "valence_top_at": "Γ", "conduction_bottom_at": "M", "least_direct_gap_eV": 3.17, "least_direct_gap_at": "Γ", "band_gap_with_spin_orbit_eV": 2.83, "least_direct_gap_with_spin_orbit_eV": 3.11}, "structure": {"cell": {"a": 7.153, "c": 12.713}, "sites": [["Na", "2c", "1/3", "2/3", 0.25], ["Ga", "2b", 0, 0, 0], ["Hf", "2d", "2/3", "1/3", 0.25], ["Br", "12i", 0.0305, 0.3752, 0.6302]], "relaxed_in": "r²SCAN+rVV10", "starting_structure": "a calculated one from the Alexandria database"}, "ground_state": {"method": "r²SCAN+rVV10", "program": "dft", "energy_above_hull_meV_per_atom": 46, "band_gap_eV": 2.28, "band_gap_with_spin_orbit_eV": 2.24, "magnetic_order": "none"}, "run_times": {"this_property": ["HSE06 single point with band energies (18 atoms, 32 k-points, bands at 1 k-point): 37 s on 32 vCPUs (Intel Xeon).", "HSE06 single point (18 atoms, 12 k-points): 20 s on 16 vCPUs (Intel Xeon).", "HSE06+SOC single point (18 atoms, 12 k-points): 3.0 min on 16 vCPUs (Intel Xeon).", "Together these used 73 vCPU-minutes."]}}